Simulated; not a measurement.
{"film": "amorphous In–Ga oxide (In:Ga = 2:1)", "defect": "an oxygen vacancy", "method": "Plane-wave PAW DFT in VASP 6.6.1, with the potentials In_d, Ga_d_GW, Zn, O and H, at 450 eV, in a periodic amorphous cell of about 72 metal atoms, made self-consistent at the one k-point (¼, ¼, ¼). Each run begins with a rough one in PBEsol, which in a charged cell gives a BRMIX warning, as it starts from neutral atoms. Every run is a single point at a structure that r²SCAN relaxed in our DFT code, in a cell that a learned potential had quenched. A defect's structure is a minimum from a search about one site. It needn't be the lowest there, nor its charge the stable one. The cell has one defect for about 100 O, and a uniform background cancels any charge. Its O are matched to the perfect film's by the least movement, which also names any vacant site, and a distance from the defect is from the nearest of that site and its H. r²SCAN and LAK are meta-GGAs, and HSE06 is a screened hybrid. A quadrupole coupling, as NMR sees it, is C_Q = eQV_zz/h, where V_zz is the largest principal value in size of the electric field gradient at the nucleus, with the atoms at rest and no spin. η is that tensor's asymmetry, from 0 to 1, and near 1 the sign of C_Q means little. Q is 2.85783 for ²H, −25.58 for ¹⁷O, 772 for ¹¹⁵In, 107 for ⁷¹Ga and 122 for ⁶⁷Zn, in mb (Pyykkö, Mol. Phys. 116, 1328, 2018), the last good to 8%. The cores are frozen, so their polarisation is left out. The atoms described are any H, any hydroxyl's O, the nearest metal to any H on metal and, where electrons are trapped, the nearby metal or pair of metals whose spheres gain most s electrons in r²SCAN. Beside an H, those must also match the metals that hold the electrons in our DFT code. If that leaves no O or no metal, the most changed one is added, which is that within 4 Å whose 1s level the defect moves most, up or down. In, Ga and Zn count as bonded to O within 2.65, 2.35 and 2.5 Å, and to H within 2.45, 2.2 and 2.25, and H to O within 1.3.", "film's_making": "The film is modelled by 8 cubic, periodic and stoichiometric cells of 180 atoms, with no surface and no hydrogen of their own. A learned potential cooled each from a melt, at 10 K/ps from 1,900 to 700 K, at no pressure. r²SCAN relaxed the cells to zero pressure, though a cube keeps a shear stress of about 1 GPa, and aged them: it put a vacancy (neutral, and +2) or a proton at each O, or a hydride beside each metal atom, relaxed, undid that and relaxed again, and kept any form that was over 0.04 eV lower with no O–O or metal–metal bond. A wider search can still find lower ones. A sputtered or ALD film isn't made so, and its structure may differ.", "known_errors": "Against PySCF's r²SCAN with all electrons in 11 small molecules, the gradients at In, Ga and Zn were on average 10 to 12% too small with the usual potentials, and 2 to 4% with semicore ones, which free the next s and p shells. With either they were about 4% too small at O, and 3% too large at H. In four cells of amorphous InGaZnO₄, semicore potentials raised In's by 10%, Ga's by 9% and Zn's by 4%. No value here is corrected for that. In five defects' cells with the usual potentials, a cutoff of 600 eV or four k-points moved an element's in r²SCAN by under 1% on average. No larger cell was tried, and no second code has repeated a film.", "lab_check": "Against seven measured couplings of Zn, Ga and O in crystalline oxides and hydroxides, r²SCAN's median miss was 20%, which misses our bar of 15%, LAK's 20% and HSE06's 18%. r²SCAN's were 20 to 26% too small at three Ga, 43% at the one Zn, and up to 17% too large at three O. With semicore potentials, which we tried afterwards, its median miss was 18%. We found none at In or H, or in a film.", "series": "Quadrupole couplings: oxygen vacancies in amorphous In–Ga oxide (In:Ga = 2:1)", "cell": {"name": "cell 1, site 159", "atoms_with_no_defect": "In48 Ga24 O108", "side_Å": 13.25, "film's_density_g/cm³": 6.44}, "charge": "0", "metals_about_the_vacant_site_in_the_perfect_film": "In2Ga", "atoms_within_4_Å_of_the_defect_or_described_below,_by_their_numbers_in_this_cell,_xyz_in_Å": "the vacant site: 0.00 0.00 0.00; In 17: 1.22 -0.18 1.17; In 23: -0.76 -1.52 -0.35; O 154: 0.61 0.97 -1.63; Ga 50: -0.32 2.36 -0.95; O 112: -0.09 2.81 0.82; O 84: -2.13 1.91 -0.95; O 152: -2.21 0.86 1.88; O 102: -2.87 -1.01 -0.05; O 175: -1.42 -1.32 -2.36; Ga 70: 2.41 1.08 -1.63; O 133: 3.12 0.09 -0.20; O 103: -0.66 -2.47 1.81; O 139: 0.77 -3.01 -0.50; Ga 49: -3.17 0.87 0.29; O 121: 0.46 -0.40 3.34; In 31: -1.56 -0.78 2.91; O 127: 2.27 1.42 2.12; O 163: 2.55 -1.88 1.50", "about_this_form": ["In r²SCAN this form's highest filled level lies over the conduction edge or within 0.3 eV of it, so in a larger cell the band may take its electrons."], "nuclei": [{"nucleus": "¹⁷O of atom 154", "is": "the most changed O within 4 Å", "neighbours_(and_how_many_O_each_metal_has)": "Ga at 1.80 Å (4 O), Ga at 1.81 Å (4 O)", "from_the_defect_Å": 1.99, "in_the_perfect_film": "Ga at 1.85 Å (4 O), Ga at 1.86 Å (4 O), In at 2.21 Å (4 O)", "moved_from_there_Å": 0.95, "in_the_perfect_film_in_r²SCAN": {"C_Q_MHz": 5.54, "η": 0.29}, "C_Q_MHz": {"r²SCAN": -4.26, "LAK": -4.06, "HSE06": -4.57}, "η": {"r²SCAN": 0.88, "LAK": 0.89, "HSE06": 0.92}}, {"nucleus": "¹¹⁵In of atom 17", "is": "a metal with a share of the trapped electrons", "neighbours": "O at 2.14, 2.19, 2.31 and 2.36 Å; nearest metal In at 2.84 Å", "from_the_defect_Å": 1.7, "in_the_perfect_film": "O at 2.02, 2.07, 2.09, 2.14 and 2.26 Å; nearest metal In at 3.21 Å", "moved_from_there_Å": 0.32, "s_electrons_gained_in_r²SCAN": 0.15, "in_the_perfect_film_in_r²SCAN": {"C_Q_MHz": 121, "η": 0.69}, "C_Q_MHz": {"r²SCAN": -295, "LAK": -312, "HSE06": -321}, "η": {"r²SCAN": 0.29, "LAK": 0.28, "HSE06": 0.27}}, {"nucleus": "¹¹⁵In of atom 23", "is": "a metal with a share of the trapped electrons", "neighbours": "O at 2.12, 2.14, 2.19, 2.36 and 2.64 Å; nearest metal In at 2.84 Å", "from_the_defect_Å": 1.74, "in_the_perfect_film": "O at 2.10, 2.13, 2.14, 2.16, 2.24 and 2.24 Å; nearest metal In at 3.15 Å", "moved_from_there_Å": 0.36, "s_electrons_gained_in_r²SCAN": 0.09, "in_the_perfect_film_in_r²SCAN": {"C_Q_MHz": 113, "η": 0.92}, "C_Q_MHz": {"r²SCAN": 230, "LAK": 226, "HSE06": 239}, "η": {"r²SCAN": 0.69, "LAK": 0.68, "HSE06": 0.68}}], "other_atoms_within_4_Å": {"columns": "the atom (and its neighbours), its distance from the defect in Å, C_Q in MHz in the perfect film in r²SCAN, the same here in r²SCAN, LAK and HSE06, and η here in r²SCAN", "rows": ["Ga 50 (4 O) 2.57 -9.3 -16.3 -16.3 -17.3 0.20", "O 112 (In2Ga) 2.92 5.80 5.20 4.88 5.48 0.21", "O 84 (InGa2) 3.02 5.26 5.21 4.85 5.48 0.24", "O 152 (In2Ga) 3.03 5.52 5.33 4.94 5.64 0.71", "O 102 (In2Ga) 3.04 4.51 4.41 4.10 4.59 0.30", "O 175 (In2Ga) 3.05 5.96 5.93 5.54 6.19 0.25", "Ga 70 (4 O) 3.10 25.7 18.0 18.0 18.7 0.55", "O 133 (In3Ga) 3.12 -2.93 -2.70 -2.53 -2.82 0.80", "O 103 (In4) 3.14 -2.00 2.61 2.38 2.78 0.78", "O 139 (In3) 3.15 3.32 3.81 3.50 3.94 0.48", "Ga 49 (5 O) 3.30 -22.4 -23.6 -23.7 -24.5 0.81", "O 121 (In4) 3.39 1.54 2.03 1.82 2.22 0.50", "In 31 (5 O) 3.39 285 303 300 316 0.15", "O 127 (In4) 3.42 1.97 -1.29 -1.22 -1.41 0.83", "O 163 (In4) 3.51 -2.42 -2.15 -2.12 -2.16 0.30"]}, "run_times": ["r²SCAN ground state, with core levels and field gradients, in VASP, 2 runs (179 to 180 atoms): 1,156 to 1,201 s each on 16 vCPUs (AMD EPYC).", "LAK ground state, with core levels and field gradients, in VASP (179 atoms): 915 s on 16 vCPUs (Intel Xeon).", "HSE06 ground state, with core levels and field gradients, in VASP (179 atoms): 3,566 s on 16 vCPUs (AMD EPYC)."]}